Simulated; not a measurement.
{"film": "amorphous In–Ga oxide (In:Ga = 1:1)", "defect": "an oxygen vacancy", "method": "Plane-wave PAW DFT in VASP 6.6.1, with the potentials In_d, Ga_d_GW, Zn, O and H, at 450 eV, in a periodic amorphous cell of about 72 metal atoms, made self-consistent at the one k-point (¼, ¼, ¼). Each run begins with a rough one in PBEsol, which in a charged cell gives a BRMIX warning, as it starts from neutral atoms. Every run is a single point at a structure that r²SCAN relaxed in our DFT code, in a cell that a learned potential had quenched. A defect's structure is a minimum from a search about one site. It needn't be the lowest there, nor its charge the stable one. The cell has one defect for about 100 O, and a uniform background cancels any charge. Its O are matched to the perfect film's by the least movement, which also names any vacant site, and a distance from the defect is from the nearest of that site and its H. The O K edge is the absorption of X-rays by one O's 1s electron, in the dipole approximation, as the mean of three polarisations. The cell is made self-consistent, without spin, with a whole 1s electron or half of one taken from that O and from the cell, in the meta-GGA r²SCAN or LAK. With that density held, the empty levels are found at four special k-points. A line's energy is its level, plus the cost in total energy of the whole hole in the same functional, plus one constant for each method, which puts crystalline ZnO's highest peak at 537.6 eV, the median of seven published spectra, which span 1.1 eV. Lines are Gaussians, 1 eV wide at half height, and there are no vibrations or excitations of a second electron. Everything is for 528 to 548 eV. The edge is where the cross-section first reaches 0.25 Mb, the mean energy is weighted by it, and a peak is a maximum that stands out by 3% of the highest. An initial-state shift is the depth of r²SCAN's 1s level with no hole, less the mean in the perfect cell. For that, the levels of the half of the atoms that lie furthest from the defect are aligned with the perfect cell's. The O is the hydroxyl's, or at a vacancy the one within 4 Å whose level the vacancy changes most, up or down. It's compared with the O at the same site of the perfect film. A film's spectrum would be the mean over all its O. In, Ga and Zn count as bonded to O within 2.65, 2.35 and 2.5 Å, and to H within 2.45, 2.2 and 2.25, and H to O within 1.3.", "film's_making": "The film is modelled by 8 cubic, periodic and stoichiometric cells of 180 atoms, with no surface and no hydrogen of their own. A learned potential cooled each from a melt, at 10 K/ps from 1,900 to 700 K, at no pressure. r²SCAN relaxed the cells to zero pressure, though a cube keeps a shear stress of about 1 GPa, and aged them: it put a vacancy (neutral, and +2) or a proton at each O, or a hydride beside each metal atom, relaxed, undid that and relaxed again, and kept any form that was over 0.04 eV lower with no O–O or metal–metal bond. A wider search can still find lower ones. A sputtered or ALD film isn't made so, and its structure may differ.", "known_errors": "At three sites in r²SCAN with a whole hole, a 3×3×3 mesh in place of the four k-points changed the cross-section by 1% on average, and moved the edge and peaks by at most 0.1 eV, though a faint peak can come or go. No larger cell was tried, and no second code has repeated a spectrum.", "lab_check": "Six measured peaks of crystalline β-Ga₂O₃, In₂O₃ and Mg(OH)₂ were compared with our nearest ones. On the scale that we had fixed beforehand, from the highest peaks of ZnO and MgO, r²SCAN's with a whole hole were 1.0 eV off on average, or 30% of the peaks' spacing, which misses our bar of 15%. That matched different peaks of MgO, so after seeing the spectra we set the scale here on ZnO alone. On it the miss is 0.5 eV (15%) with a whole hole in either functional, which is no fresh test. Half a hole does as well on the oxides, but gives no separate first peak in the hydroxide. The heights weren't checked, and we found no measured spectrum of a film like these or of a defect.", "series": "O K edges: oxygen vacancies in amorphous In–Ga oxide (In:Ga = 1:1)", "cell": {"name": "cell 5, site 122", "atoms_with_no_defect": "In36 Ga36 O108", "side_Å": 13.21, "film's_density_g/cm³": 6.02}, "charge": "0", "metals_about_the_vacant_site_in_the_perfect_film": "In2Ga2", "atoms_within_4_Å_of_the_defect_or_described_below,_by_their_numbers_in_this_cell,_xyz_in_Å": "the vacant site: 0.00 0.00 0.00; In 32: 1.76 0.43 0.74; Ga 45: 0.36 -1.21 -1.61; O 84: -1.02 -0.02 -2.10; Ga 66: -1.41 1.56 -1.06; In 25: -2.14 0.27 1.89; O 152: 0.79 -2.72 -0.45; O 86: -0.47 2.86 -0.12; O 76: -0.64 1.53 2.53; O 81: -2.68 1.42 0.28; O 95: 1.90 -0.59 -2.40; O 116: -1.56 -1.68 2.13; O 125: 2.47 1.83 -0.79; In 15: -0.84 -3.17 0.92; O 154: 3.25 -1.26 0.44; O 87: 1.86 -0.14 3.07; Ga 42: 2.43 1.18 -2.46; O 161: -2.36 -2.91 -0.62; O 88: 1.11 -2.98 2.12; Ga 64: 2.45 -2.89 0.61; O 137: -0.19 -2.73 -2.71", "about_this_form": ["In r²SCAN this form's highest filled level lies 0.3 to 0.7 eV under the conduction edge. "], "O": "atom 84", "is": "the most changed O within 4 Å", "neighbours_(and_how_many_O_each_metal_has)": "Ga at 1.89 Å (4 O), Ga at 1.93 Å (4 O), Ga at 1.94 Å (4 O)", "from_the_defect_Å": 2.34, "in_the_perfect_film": "Ga at 1.84 Å (4 O), Ga at 1.87 Å (5 O), Ga at 2.01 Å (5 O)", "moved_from_there_Å": 0.21, "initial-state_shift_in_r²SCAN_eV": 1.11, "of_which_the_change_from_the_perfect_film_eV": 0.95, "absorption_in_the_perfect_film": {"cross-section_in_Mb_at_every_0.5_eV_from_528_eV": {"r²SCAN, whole hole": "0.00 0.00 0.00 0.00 0.00 0.00 0.01 0.03 0.10 0.22 0.36 0.60 1.08 1.37 1.17 0.93 0.83 0.74 0.69 0.73 0.74 0.69 0.64 0.59 0.51 0.42 0.45 0.57 0.58 0.53 0.51 0.50 0.46 0.40 0.37 0.40 0.42 0.42 0.41 0.40 0.38", "r²SCAN, half a hole": "0.00 0.00 0.00 0.00 0.00 0.01 0.03 0.06 0.13 0.19 0.26 0.43 0.76 1.12 1.22 1.20 1.07 0.85 0.79 0.86 0.89 0.89 0.85 0.76 0.61 0.53 0.62 0.70 0.68 0.66 0.65 0.63 0.55 0.48 0.48 0.50 0.51 0.50 0.48 0.44 0.43", "LAK, whole hole": "0.00 0.00 0.00 0.00 0.00 0.00 0.01 0.04 0.10 0.23 0.37 0.63 1.11 1.32 1.10 0.90 0.83 0.75 0.69 0.71 0.69 0.63 0.59 0.56 0.49 0.41 0.42 0.53 0.56 0.52 0.51 0.49 0.45 0.39 0.37 0.39 0.41 0.41 0.40 0.39 0.38"}, "peaks_in_eV_(and_Mb)": {"r²SCAN, whole hole": "534.5 (1.37), 537.7 (0.75), 541.7 (0.59), 546.0 (0.42)", "r²SCAN, half a hole": "534.9 (1.22), 538.3 (0.90), 541.6 (0.70)", "LAK, whole hole": "534.4 (1.33), 541.8 (0.56)"}, "edge_eV": {"r²SCAN, whole hole": 532.61, "r²SCAN, half a hole": 532.95, "LAK, whole hole": 532.57}, "mean_energy_eV": {"r²SCAN, whole hole": 539.02, "r²SCAN, half a hole": 539.41, "LAK, whole hole": 538.98}}, "absorption_with_the_defect": {"cross-section_in_Mb_at_every_0.5_eV_from_528_eV": {"r²SCAN, whole hole": "0.00 0.00 0.00 0.00 0.00 0.00 0.00 0.02 0.08 0.26 0.70 1.08 1.14 1.21 1.09 0.83 0.75 0.76 0.75 0.80 0.80 0.72 0.66 0.59 0.53 0.44 0.37 0.40 0.44 0.43 0.40 0.38 0.34 0.30 0.27 0.27 0.28 0.32 0.36 0.38 0.42", "r²SCAN, half a hole": "0.00 0.00 0.00 0.00 0.00 0.00 0.02 0.06 0.14 0.36 0.65 0.77 0.88 1.15 1.23 1.17 1.10 0.91 0.83 0.91 0.94 0.92 0.89 0.82 0.68 0.54 0.53 0.58 0.58 0.53 0.49 0.44 0.38 0.34 0.33 0.32 0.34 0.38 0.41 0.44 0.45", "LAK, whole hole": "0.00 0.00 0.00 0.00 0.00 0.00 0.00 0.02 0.09 0.30 0.75 1.07 1.12 1.19 1.03 0.78 0.74 0.76 0.75 0.77 0.77 0.69 0.61 0.54 0.51 0.42 0.36 0.39 0.42 0.42 0.39 0.37 0.33 0.28 0.27 0.27 0.28 0.31 0.35 0.37 0.40"}, "peaks_in_eV_(and_Mb)": {"r²SCAN, whole hole": "534.5 (1.21), 537.8 (0.81), 542.1 (0.45)", "r²SCAN, half a hole": "534.9 (1.23), 537.8 (0.94), 541.7 (0.58)", "LAK, whole hole": "534.5 (1.19), 537.7 (0.78), 542.1 (0.43)"}, "edge_eV": {"r²SCAN, whole hole": 532.48, "r²SCAN, half a hole": 532.29, "LAK, whole hole": 532.42}, "mean_energy_eV": {"r²SCAN, whole hole": 538.44, "r²SCAN, half a hole": 538.7, "LAK, whole hole": 538.39}}, "change_from_the_perfect_film_eV": {"edge": {"r²SCAN, whole hole": -0.13, "r²SCAN, half a hole": -0.66, "LAK, whole hole": -0.15}, "mean energy": {"r²SCAN, whole hole": -0.58, "r²SCAN, half a hole": -0.71, "LAK, whole hole": -0.59}}, "run_times": ["r²SCAN ground state, with core levels and field gradients, in VASP, 2 runs (179 to 180 atoms): 676 to 792 s each on 16 vCPUs (AMD EPYC, Intel Xeon).", "r²SCAN single point with a core hole, and its absorption at that density, in VASP, 2 runs (179 to 180 atoms): 1,826 to 2,233 s each on 16 vCPUs (AMD EPYC, Intel Xeon).", "r²SCAN single point with half a core hole, and its absorption at that density, in VASP, 2 runs (179 to 180 atoms): 2,646 to 3,581 s each on 16 vCPUs (Intel Xeon).", "LAK single point with a core hole, and its absorption at that density, in VASP, 2 runs (179 to 180 atoms): 2,864 to 3,768 s each on 16 vCPUs (AMD EPYC).", "LAK ground state, with core levels and field gradients, in VASP, 2 runs (179 to 180 atoms): 625 to 765 s each on 16 vCPUs (AMD EPYC, Intel Xeon)."]}